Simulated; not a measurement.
{"formula": "SrSnSb", "space_group": "Cmcm", "property": "electric field gradients and quadrupole couplings", "method": {"name": "r²SCAN+rVV10", "program": "dft", "known_error": "In our tests on 74 crystals, 83 quadrupole couplings of various elements lay typically 10% from the measured ones, and within 25% four times in five, though small ones can be far off."}, "notes": ["The gradients are for atoms at rest. Vzz is the tensor's principal value of largest size. A coupling is the size of eQVzz/h, for the isotope's tabulated quadrupole moment Q (Stone, IAEA, INDC(NDS)-0833, 2021).", "Spin–orbit coupling is left out, which can move the gradients at and beside Sn and Sb. In our tests it moved some heavy elements' by next to nothing, and Bi's in Bi₂Se₃ by over half."], "caution": "Some of these results are doubtful; see the notes after them.", "values": {"sites": {"Sr": {"Vzz_1e21_V_per_m2": 1.92, "asymmetry": 0.67, "isotope": "87Sr", "quadrupole_coupling_size_MHz": 14.2, "highest_NQR_line_MHz": 2.27}, "Sn": {"Vzz_1e21_V_per_m2": 12.4, "asymmetry": 0.41}, "Sb": {"Vzz_1e21_V_per_m2": -22.1, "asymmetry": 0.12, "Vzz_axis": "along c", "isotope": "121Sb", "quadrupole_coupling_size_MHz": 291, "highest_NQR_line_MHz": 87.0}}}, "structure": {"cell": {"a": 4.185, "b": 17.668, "c": 5.517}, "sites": [["Sr", "4c", 0, 0.1655, 0.25], ["Sn", "4c", 0, 0.9693, 0.25], ["Sb", "4c", 0, 0.353, 0.25]], "relaxed_in": "r²SCAN+rVV10", "starting_structure": "a calculated one from the Alexandria database"}, "ground_state": {"method": "r²SCAN+rVV10", "program": "dft", "energy_above_hull_meV_per_atom": 118, "magnetic_order": "none"}, "notes_on_the_results": {"notes": ["By Löwdin's projections, Sb's p orbital along the axis of Vzz holds 1.44 electrons, and the two across it 1.13 each on average. These counts move charge from anions to cations, so they compare only between sites with like neighbours, and to about 0.03 electron. In our tests such counts followed large changes of a gradient, but not always those of about 10%.", "At Sr and Sn, a coarser mesh of k-points may change the gradient by up to a quarter, or by 0.04 × 10²¹ V/m² where it is small.", "The remaining notes are on the crystal's structure and ground state.", "Another structure of this formula, one built by analogy with a form of SrSnP, in space group P4/nmm, lies 50 meV per atom below the crystal."]}, "run_times": {"this_property": ["r²SCAN+rVV10 single point with electric field gradients, 2 runs (6 atoms): 13 s (900 k-points) and 31 s (1,980 k-points) on 16 vCPUs (Intel Xeon).", "r²SCAN+rVV10 single point (6 atoms, 450 k-points): 51 s on 4 vCPUs (Intel Xeon).", "Together these used 15 vCPU-minutes."]}}